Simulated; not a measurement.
{"formula": "Na6WP4", "space_group": "P6_3mc", "property": "Seebeck coefficient against doping and temperature", "of": {"carriers": "holes"}, "method": {"name": "Boltzmann equation at a constant relaxation time, on HSE06's bands with spin–orbit coupling, as our own script fitted them to its levels and r²SCAN's", "program": "The DFT code and BoltzTraP2 26.3.1", "known_error": "In our only tests with gaps over 1 eV in r²SCAN, on three oxides and TiCoSb, whose gaps reach 2.2 eV, it fell short of all 14 measured coefficients, typically by a third."}, "notes": ["BoltzTraP2 interpolated the bands from 89 k-points that symmetry leaves distinct, and misses further points near the edges by about 3 meV.", "Each mass is that of one parabolic band with as many holes and the same conductivity or Seebeck coefficient.", "The values without an axis are for grains of all orientations side by side.", "While one sign of carrier conducts, the coefficient depends on how the relaxation time changes with energy, and not on its length. The second set of values has scattering in proportion to the density of states, which in doped crystals missed measurements by more, nearly always falling short, and sometimes had the wrong sign.", "Doping only moves the Fermi level in the static crystal's bands, which is crude at 10²¹ per cm³. Phonon drag and polarons are left out, and whether the crystal can be so doped or so heated isn't calculated.", "The remaining notes are on the crystal's structure and ground state.", "The gap in r²SCAN is typically 20 to 30% too narrow, by our tests."], "caution": "Some of these results are doubtful; see the notes after them.", "structure": {"cell": {"a": 9.117, "c": 7.142}, "sites": [["Na", "6c", 0.1477, 0.8523, 0], ["Na", "6c", 0.4676, 0.5324, 0.3228], ["W", "2b", "1/3", "2/3", 0.7107], ["P", "2b", "1/3", "2/3", 0.0329], ["P", "6c", 0.1946, 0.8054, 0.6083]], "relaxed_in": "r²SCAN", "starting_structure": "a calculated one from the Materials Project"}, "values": {"net_doping_per_cm3": [1e+18, 1e+19, 1e+20, 1e+21], "seebeck_coefficient_microvolt_per_K": {"300 K": [702, 503, 306, 111], "600 K": [766, 568, 370, 175], "900 K": [806, 608, 410, 215]}, "seebeck_coefficient_with_scattering_by_density_of_states_microvolt_per_K": {"300 K": [654, 456, 262, 89], "600 K": [750, 551, 354, 170], "900 K": [803, 606, 408, 218]}, "seebeck_coefficient_by_axis_microvolt_per_K": {"a": {"300 K": [692, 494, 296, 100], "600 K": [747, 548, 350, 152], "900 K": [782, 584, 386, 188]}, "c": {"300 K": [713, 515, 317, 124], "600 K": [785, 586, 388, 196], "900 K": [826, 628, 430, 235]}}, "conductivity_over_relaxation_time_1e18_per_ohm_m_s": {"300 K": [0.013, 0.13, 1.3, 10], "600 K": [0.0089, 0.089, 0.88, 7.8], "900 K": [0.0073, 0.073, 0.72, 6.7]}, "conductivity_over_relaxation_time_by_axis_1e18_per_ohm_m_s": {"a": {"300 K": [0.011, 0.11, 1.1, 8.2], "600 K": [0.0066, 0.066, 0.65, 5.4], "900 K": [0.0049, 0.049, 0.48, 4.3]}, "c": {"300 K": [0.018, 0.18, 1.7, 15], "600 K": [0.014, 0.14, 1.3, 12], "900 K": [0.012, 0.12, 1.2, 12]}}, "undoped_seebeck_coefficient_microvolt_per_K": {"900 K": -76}, "undoped_seebeck_coefficient_with_scattering_by_density_of_states_microvolt_per_K": {"900 K": -376}, "undoped_seebeck_coefficient_by_axis_microvolt_per_K": {"a": {"900 K": -138}, "c": {"900 K": -22}}, "undoped_conductivity_over_relaxation_time_1e18_per_ohm_m_s": {"900 K": 0.0002}, "undoped_conductivity_over_relaxation_time_by_axis_1e18_per_ohm_m_s": {"a": {"900 K": 0.00014}, "c": {"900 K": 0.00032}}, "undoped_carriers_of_each_sign_per_cm3": {"900 K": 1.3e+16}, "fermi_level_below_the_valence_band_top_eV": {"300 K": [-0.15, -0.09, -0.03, 0.04], "600 K": [-0.36, -0.24, -0.12, 0.01], "900 K": [-0.59, -0.41, -0.23, -0.04]}, "conductivity_mass_in_electron_masses": {"300 K": [2.1, 2.2, 2.2, 2.7], "600 K": [3.2, 3.2, 3.2, 3.6], "900 K": [3.9, 3.9, 3.9, 4.2]}, "seebeck_mass_in_electron_masses": {"300 K": [5.0, 5.0, 4.9, 4.1], "600 K": [4.1, 4.1, 4.1, 3.9], "900 K": [3.8, 3.8, 3.8, 3.6]}, "highest_power_factor_over_relaxation_time_1e10_W_per_m_K2_s": {"300 K": 17, "600 K": 24, "900 K": 31}, "doping_at_that_power_factor_per_cm3": {"300 K": 4e+20, "600 K": 9e+20, "900 K": 1e+21}, "seebeck_coefficient_at_that_power_factor_microvolt_per_K": {"300 K": 185, "600 K": 184, "900 K": 215}, "gap_of_these_bands_eV": 1.8}, "ground_state": {"method": "r²SCAN", "program": "dft", "energy_above_hull_meV_per_atom": 0, "magnetic_order": "none"}, "notes_on_the_results": {"notes": ["The bands are r²SCAN's, corrected by a fit to HSE06's own levels at 34 k-points. Near the edges the fit misses a point that is left out of it by about 3 meV, on average.", "The bands have a gap of 1.80 eV, against a gap of 1.44 eV in r²SCAN with spin–orbit coupling.", "Within 0.3 eV of their top, the valence bands have maxima at a point near k = (0.5, 0, 0.32) (6 valleys), at Γ (one valley, 0.02 eV lower), at L (3 valleys, in one spin–orbit branch, 0.08 eV lower), at A (one valley, shared by 2 bands, 0.14 eV lower) and further off at other points. Here k is in the reciprocal axes of the conventional cell. Valleys with a barrier of under 15 meV between them count as one. Where the coupling parts the spins, a valley that is named for a point may lie beside it.", "The undoped values hang on the gap, and the coefficient above all on the assumption that electrons and holes have the same relaxation time. At 900 K they hold only for a perfect crystal, since a real one's defects can outnumber so few carriers. At 900 K the coefficient can be tens of μV/K off, since the sums count no state over 18 kT from the Fermi level. At 300 and 600 K the gap is too wide for the sums to give them.", "The highest power factor is sought among the dopings of 10¹⁷ to 10²¹ per cm³ that give the coefficient the carriers' own sign, and leave the Fermi level within 0.5 eV of the gap. At 900 K it is still rising at one of those limits."]}, "run_times": {"this_property": ["r²SCAN+SOC single point with band energies, 5 runs (22 atoms, 36 k-points): from 19 s (bands at 4 k-points) to 78 s (bands at 56 k-points) on 16 vCPUs (AMD EPYC), summing to 3.5 min.", "Gaussian-process model of a hybrid's correction to the bands, 3 runs: 1 to 2 s each on 4 vCPUs, summing to 4 s.", "HSE06+SOC single point with band energies, 4 runs (22 atoms, 12 k-points, light settings): from 3.1 min (bands at 6 k-points) to 5.1 min (bands at 9 k-points) on 32 vCPUs (AMD EPYC), summing to 17 min.", "BoltzTraP2, band interpolation and Boltzmann transport (22 atoms, 28 bands, 89 irreducible k-points): 6 s on 4 vCPUs (AMD EPYC).", "BoltzTraP2, band interpolation and search for valleys (22 atoms, 28 bands, 89 irreducible k-points): 3 s on 4 vCPUs (AMD EPYC).", "Together these used 10 vCPU-hours."]}}